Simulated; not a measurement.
{"material": "amorphous SiO₂/largely crystalline HfO₂ with an oxide layer of 50% Gd and 50% Y", "family": "dipole layers between amorphous silica and largely crystalline hafnia", "design": {"dopant": "Y", "codopant": "Gd", "share": 50}, "added_cations_1e14_per_cm2": {"Gd": 3.63, "Y": 3.63}, "method": "Learned potentials made this structure. NEP89 quenched the two films, and PET-MAD relaxed them, and then, with every mass set to 25 u, melted the middle of the stack at 5000 K, held it at 3200 K for 4.5 ps, cooled it to 1400 K in 9 ps and then to 100 K, and relaxed it. r²SCAN in VASP at 420 eV (PAW, Γ point, dipole correction) then relaxed it for up to 12 steps, towards 0.12 eV/Å. Atoms tagged 0 stayed where the potentials put them, and those tagged 2 moved as one body. A threshold shift is the vacuum step of a blank, which is the same stack with a layer of HfO₂, less this stack's. The learned potential is poor for open 4f shells, so it melted Y in place of Gd, and only the DFT relaxation tells the two apart. There Gd is trivalent, with its 4f electrons held in the core, so their levels are left out of the gap. Our DFT code has no PAW file of Eu, Gd or Yb with 4f in the core, so VASP calculated these cells. The undoped ones are our DFT code's.", "check_against_measurements": "This method missed its check: for six elements, differences between mean shifts were 0.32 V off, where 0.25 was allowed and predicting no change gives 0.44. That supports a large change's direction, and not its size. The other quantities are unchecked. Measured with Gd alone, in other stacks: about −0.35 V from a cap of unknown dose, though +0.11 V without the gate's silicon overlayer (Caraveo-Frescas et al., Applied Physics Letters, 2012). Measured with Y alone, in other stacks: −0.14 V for 0.1 nm of its oxide, and −0.22 V for 0.7 nm (Zheng et al., IEEE Transactions on Electron Devices, 2022).", "limits": "There is no silicon channel, gate metal or fixed charge, and the layer was put at the interface by hand. The potentials have no explicit long-range electrostatics. PET-MAD's energies favour large dipoles more than r²SCAN's do, so it probably exaggerates differences between layers. The slab's free faces can set its gap. The melt's height is fixed by an assumed volume for each oxide, which the added thickness mostly repeats.", "note": "This is one small glass. Its step scatters from glass to glass by 0.6 to 1.2 V, depending on the layer, so only the mean of many is a prediction. A state's shares are of its weight inside VASP's PAW spheres, and another division would give other shares.", "zero_of_the_shifts": "The blank only adds HfO₂ to HfO₂, which should shift nothing, yet its vacuum step lies 0.26 ± 0.05 V from that of the stack with no layer, for an unknown cause. So the zero of these shifts is unsure by about that much, and those from the blank were mostly more negative than the measured ones.", "threshold_shift_of_all_cells_V": {"mean": -0.5, "standard_error": 0.072, "cells": 128, "mean_from_the_stack_with_no_layer": -0.236}, "r2SCAN": {"vacuum_step_hafnia_less_silica_eV": -1.045, "slab_gap_eV": 4.505, "highest_filled_state_shares": {"O": 0.95, "Si": 0.0, "Hf": 0.05, "Y": 0.0, "Gd": 0.0}, "lowest_empty_state_shares": {"O": 0.15, "Si": 0.0, "Hf": 0.78, "Y": 0.01, "Gd": 0.05}, "threshold_shift_V": -0.547, "largest_force_left_eV_per_angstrom": 0.096, "dopants": {"Gd": {"effective_coordination_number": 4.65, "oxygen_bond_angstrom": 2.252, "share_of_its_oxygens_on_Si": 0.38, "share_of_its_oxygens_on_Hf": 0.67}, "Y": {"effective_coordination_number": 4.94, "oxygen_bond_angstrom": 2.229, "share_of_its_oxygens_on_Si": 0.52, "share_of_its_oxygens_on_Hf": 0.43}}, "Si_O_Si_bridges": 41, "oxygens_on_one_Si": 14, "O_O_bonds": 0}, "structure_from_the_learned_potentials": {"cell_angstrom": [10.5, 10.5, 29.0], "elements": "O O O Si O Si O Si O O O Si Si O Si O Si O O Si O O O Si Si O O O Si Si O Si O Si O Si O Si O Si O O Si O Si O O O O Si O O O O O O O O O O Si O Si O Si O O O O O Si O O O O O Hf O Hf Hf Hf Hf O O O O Hf O O Hf O O Hf O O Hf O O Hf O O O Hf O O O O Hf O Hf Hf O O O Hf O Hf O Hf O Hf O O Hf O O O O O O O O O O Hf Hf O Hf O Hf O O Hf O Y O Gd O O Y Gd O O O O O Y Gd O O O O Y Gd", "tags": "00010110010111000001011011011100011010101001101101001010110000110101000111112111221121212222221222112111212122122211121211122221211211212212211211111111111111111111", "positions_angstrom": [[5.747, 2.725, 7.493], [1.735, 3.892, 5.524], [0.318, 4.396, 7.671], [6.346, 2.933, 8.956], [6.294, 5.914, 7.353], [4.822, 4.619, 11.102], [1.642, 3.787, 9.815], [0.259, 4.372, 6.044], [9.318, 0.576, 5.263], [9.666, 7.617, 12.753], [5.131, 6.697, 5.257], [1.597, 9.783, 14.195], [0.651, 4.913, 9.182], [8.337, 2.331, 11.639], [8.843, 1.992, 5.923], [10.344, 5.91, 5.64], [7.461, 5.685, 8.455], [9.013, 8.357, 5.903], [1.593, 8.544, 7.627], [5.957, 7.296, 10.527], [6.5, 4.325, 5.302], [5.546, 8.616, 9.654], [1.648, 6.876, 12.338], [5.953, 2.95, 5.904], [1.534, 7.913, 9.171], [4.746, 6.211, 10.624], [3.918, 0.04, 8.49], [9.858, 5.113, 10.093], [0.574, 7.986, 11.995], [4.213, 8.943, 8.803], [9.634, 3.344, 5.433], [9.035, 6.769, 6.105], [1.346, 0.962, 8.295], [2.082, 3.193, 11.268], [6.286, 10.189, 16.55], [6.416, 5.857, 5.724], [0.482, 8.325, 10.363], [2.049, 9.017, 6.144], [7.02, 1.594, 9.524], [10.226, 0.905, 8.326], [7.201, 6.44, 9.868], [4.352, 7.884, 7.596], [3.193, 3.701, 6.253], [1.509, 6.322, 8.998], [9.287, 6.524, 13.904], [0.735, 9.336, 5.287], [2.947, 8.574, 9.806], [7.173, 7.922, 17.858], [9.304, 1.963, 7.492], [6.68, 9.571, 12.246], [8.743, 6.346, 7.677], [9.842, 10.011, 7.599], [1.035, 3.538, 12.432], [4.4, 3.028, 5.34], [6.464, 7.901, 11.942], [3.531, 5.275, 6.734], [5.195, 3.613, 9.871], [3.394, 4.187, 11.742], [7.236, 1.981, 5.588], [2.794, 10.474, 6.252], [9.833, 9.723, 5.999], [7.792, 6.409, 5.149], [8.207, 1.132, 10.602], [7.811, 10.19, 11.238], [3.943, 6.858, 6.36], [9.639, 0.935, 9.822], [7.516, 4.09, 8.772], [10.476, 5.708, 14.63], [2.828, 7.73, 5.546], [3.059, 2.506, 7.375], [2.815, 0.906, 7.604], [5.287, 10.287, 11.976], [1.194, 2.91, 18.036], [0.739, 0.507, 14.917], [7.237, 9.589, 13.758], [2.174, 3.041, 20.269], [0.5, 5.65, 23.42], [5.577, 2.915, 20.247], [7.246, 8.724, 15.514], [0.577, 1.87, 19.63], [2.251, 8.314, 22.316], [7.499, 5.651, 23.42], [0.901, 8.497, 18.193], [5.626, 5.644, 19.447], [7.501, 6.903, 21.837], [2.092, 0.563, 19.952], [9.249, 8.314, 22.318], [7.539, 0.27, 18.848], [7.498, 4.179, 22.032], [5.746, 3.063, 22.322], [0.499, 9.429, 22.033], [9.248, 4.503, 23.848], [7.501, 0.398, 23.426], [7.497, 1.652, 21.845], [1.846, 3.858, 15.784], [0.5, 0.397, 23.427], [5.754, 9.751, 23.848], [2.249, 4.501, 23.85], [0.806, 2.195, 16.197], [9.445, 2.878, 20.192], [7.502, 9.432, 22.029], [5.791, 8.179, 20.128], [2.686, 9.698, 18.7], [8.939, 9.747, 16.086], [5.744, 1.695, 23.799], [2.364, 8.166, 20.168], [2.248, 6.943, 23.788], [0.669, 6.948, 19.512], [5.749, 6.946, 23.79], [3.998, 5.65, 23.418], [4.048, 6.847, 19.52], [3.996, 4.177, 22.03], [9.247, 9.749, 23.851], [9.251, 1.693, 23.799], [0.293, 9.665, 16.708], [3.899, 5.866, 17.351], [5.823, 4.451, 17.718], [2.247, 1.691, 23.801], [7.427, 6.812, 19.52], [5.747, 4.505, 23.844], [3.861, 2.07, 19.704], [9.483, 2.915, 16.052], [10.152, 0.918, 17.8], [2.247, 3.06, 22.325], [0.499, 6.902, 21.835], [4.0, 6.903, 21.835], [2.252, 9.748, 23.846], [4.48, 0.304, 18.95], [9.252, 6.944, 23.792], [9.282, 7.521, 20.011], [6.62, 4.871, 15.968], [0.499, 1.65, 21.843], [4.106, 8.346, 18.03], [2.377, 5.699, 19.521], [9.247, 3.062, 22.324], [2.302, 4.607, 17.713], [3.996, 1.651, 21.843], [5.752, 8.314, 22.316], [7.854, 5.187, 18.405], [4.002, 0.398, 23.426], [4.004, 9.43, 22.032], [6.798, 2.716, 17.68], [6.055, 9.545, 18.444], [0.499, 4.177, 22.033], [5.998, 5.758, 14.1], [1.389, 8.56, 15.29], [8.343, 4.402, 11.407], [8.22, 5.487, 13.273], [2.586, 1.679, 11.203], [1.887, 5.118, 13.627], [3.629, 7.541, 15.759], [3.15, 9.986, 13.942], [3.972, 3.366, 18.107], [3.784, 5.9, 14.418], [1.029, 9.457, 12.662], [0.409, 5.709, 17.878], [8.052, 1.167, 16.758], [7.494, 2.216, 19.689], [2.041, 0.213, 17.125], [8.464, 7.067, 15.227], [5.621, 7.662, 15.148], [6.036, 4.582, 12.152], [3.227, 10.283, 11.755], [9.065, 5.093, 16.527]]}, "structure_after_r2SCAN": {"cell_angstrom": [10.5, 10.5, 29.0], "elements": "O O O Si O Si O Si O O O Si Si O Si O Si O O Si O O O Si Si O O O Si Si O Si O Si O Si O Si O Si O O Si O Si O O O O Si O O O O O O O O O O Si O Si O Si O O O O O Si O O O O O Hf O Hf Hf Hf Hf O O O O Hf O O Hf O O Hf O O Hf O O Hf O O O Hf O O O O Hf O Hf Hf O O O Hf O Hf O Hf O Hf O O Hf O O O O O O O O O O Hf Hf O Hf O Hf O O Hf O Y O Gd O O Y Gd O O O O O Y Gd O O O O Y Gd", "tags": "00010110010111000001011011011100011010101001101101001010110000110101000111112111221121212222221222112111212122122211121211122221211211212212211211111111111111111111", "positions_angstrom": [[5.747, 2.725, 7.493], [1.735, 3.892, 5.524], [0.318, 4.396, 7.671], [6.346, 2.954, 8.961], [6.294, 5.914, 7.353], [4.89, 4.697, 11.101], [1.674, 3.868, 9.826], [0.259, 4.372, 6.044], [9.318, 0.576, 5.263], [9.668, 7.929, 12.572], [5.131, 6.697, 5.257], [1.528, 10.206, 14.012], [0.643, 4.941, 9.171], [8.333, 2.288, 11.693], [8.843, 1.992, 5.923], [10.344, 5.91, 5.64], [7.461, 5.685, 8.455], [9.013, 8.357, 5.903], [1.593, 8.544, 7.627], [6.005, 7.35, 10.493], [6.5, 4.325, 5.302], [5.585, 8.662, 9.622], [1.725, 7.305, 12.244], [5.953, 2.95, 5.904], [1.538, 7.958, 9.159], [4.79, 6.272, 10.574], [3.918, 0.04, 8.49], [9.834, 5.114, 10.064], [0.578, 8.337, 11.875], [4.232, 8.945, 8.791], [9.634, 3.344, 5.433], [9.035, 6.769, 6.105], [1.346, 0.962, 8.295], [2.113, 3.357, 11.309], [6.359, 10.716, 16.269], [6.416, 5.857, 5.724], [0.461, 8.535, 10.235], [2.049, 9.017, 6.144], [7.032, 1.624, 9.521], [10.226, 0.905, 8.326], [7.235, 6.495, 9.841], [4.352, 7.884, 7.596], [3.193, 3.701, 6.253], [1.464, 6.369, 9.025], [9.364, 6.888, 13.782], [0.735, 9.336, 5.287], [2.974, 8.57, 9.788], [7.257, 8.51, 17.601], [9.304, 1.963, 7.492], [6.746, 9.644, 12.169], [8.743, 6.346, 7.677], [9.842, 10.011, 7.599], [1.058, 3.802, 12.441], [4.4, 3.028, 5.34], [6.477, 7.954, 11.934], [3.531, 5.275, 6.734], [5.209, 3.636, 9.898], [3.44, 4.343, 11.744], [7.236, 1.981, 5.588], [2.794, 10.474, 6.252], [9.833, 9.723, 5.999], [7.792, 6.409, 5.149], [8.224, 1.15, 10.582], [7.828, 10.155, 11.065], [3.943, 6.858, 6.36], [9.669, 0.992, 9.823], [7.516, 4.09, 8.772], [10.605, 6.129, 14.461], [2.828, 7.73, 5.546], [3.059, 2.506, 7.375], [2.815, 0.906, 7.604], [5.337, 10.344, 11.916], [1.232, 3.536, 17.755], [0.807, 1.034, 14.668], [7.397, 9.809, 13.611], [2.298, 3.71, 19.945], [0.631, 6.346, 23.11], [5.709, 3.599, 19.918], [7.363, 9.123, 15.456], [0.687, 2.502, 19.354], [2.382, 9.011, 22.006], [7.63, 6.347, 23.11], [1.014, 9.134, 17.964], [5.699, 6.334, 19.214], [7.631, 7.599, 21.527], [2.232, 1.232, 19.667], [9.38, 9.01, 22.009], [7.584, 0.9, 18.547], [7.628, 4.875, 21.723], [5.877, 3.759, 22.013], [0.629, 10.126, 21.723], [9.378, 5.199, 23.538], [7.631, 1.095, 23.116], [7.628, 2.348, 21.535], [2.003, 4.403, 15.583], [0.63, 1.094, 23.117], [5.884, 10.448, 23.538], [2.38, 5.197, 23.54], [0.94, 2.758, 15.94], [9.614, 3.577, 19.916], [7.633, 10.128, 21.719], [5.907, 8.849, 19.844], [2.792, 10.358, 18.416], [8.996, 10.302, 15.882], [5.875, 2.391, 23.489], [2.5, 8.854, 19.883], [2.378, 7.639, 23.478], [0.766, 7.601, 19.26], [5.88, 7.642, 23.48], [4.129, 6.347, 23.109], [4.12, 7.513, 19.229], [4.126, 4.874, 21.72], [9.378, 10.446, 23.541], [9.381, 2.389, 23.489], [0.321, 10.296, 16.541], [3.944, 6.496, 17.174], [5.865, 5.065, 17.557], [2.377, 2.387, 23.491], [7.52, 7.443, 19.293], [5.877, 5.201, 23.535], [3.981, 2.704, 19.44], [9.598, 3.414, 15.764], [10.198, 1.522, 17.622], [2.378, 3.756, 22.015], [0.63, 7.598, 21.525], [4.13, 7.599, 21.525], [2.382, 10.445, 23.536], [4.573, 0.959, 18.634], [9.382, 7.64, 23.482], [9.379, 8.189, 19.725], [6.653, 5.542, 15.844], [0.63, 2.347, 21.533], [4.197, 9.008, 17.743], [2.465, 6.369, 19.303], [9.378, 3.759, 22.014], [2.368, 5.218, 17.551], [4.127, 2.348, 21.533], [5.883, 9.011, 22.006], [7.917, 5.73, 18.307], [4.132, 1.094, 23.116], [4.134, 10.127, 21.722], [6.917, 3.36, 17.316], [6.114, 10.179, 18.173], [0.63, 4.874, 21.723], [6.045, 6.246, 13.908], [1.24, 9.057, 15.143], [8.467, 4.404, 11.549], [8.302, 5.775, 13.261], [2.628, 1.846, 11.278], [2.005, 5.504, 13.497], [3.673, 8.176, 15.445], [3.129, 10.165, 13.816], [4.054, 3.981, 17.852], [3.865, 6.408, 14.203], [0.982, 9.848, 12.479], [0.481, 6.301, 17.705], [8.074, 1.733, 16.42], [7.664, 2.9, 19.343], [2.085, 0.878, 16.863], [8.599, 7.507, 15.099], [5.713, 8.162, 14.95], [6.114, 4.713, 12.144], [3.3, 10.42, 11.634], [9.107, 5.547, 16.392]]}, "run_times": ["melt and quench of 2 cells with the learned potential PET-MAD, 64 runs (164 atoms): 1,919 to 4,267 s each on 4 vCPUs (AMD EPYC, Intel Xeon).", "r²SCAN relaxation in VASP, 128 runs (164 atoms): 941 to 3,904 s each on 16 vCPUs (AMD EPYC, Intel Xeon).", "HSE06 single point in VASP, 4 runs (164 atoms): 1,253 to 2,311 s each on 16 vCPUs (AMD EPYC, Intel Xeon)."]}